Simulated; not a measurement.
{"formula": "SrCa8Rh2", "space_group": "C2/m", "property": "relaxed structure and formation energy", "method": {"name": "r²SCAN", "program": "dft", "known_error": "On alloys and other crystals with few anions or none in our tests, it missed measured formation enthalpies by 0.05 eV per atom and volumes by 1.5% on average. Its competing phases and elements may have used any of our builds. Put on one zero, their energies agreed within 0.13 meV per atom in nine of ten, but about one magnetic run in fifty ended in another state."}, "notes": ["A learned potential took the relaxation's first steps, and DFT finished it. No distortion of lower symmetry was looked for, except any that an order of spins or orbitals brings, so the crystal may be unstable against one.", "The hull is built from a list of measured and predicted phases of these elements, in the same method. Most of those were relaxed by a learned potential and then loosely by DFT, which in a few left the potential's cell as it was.", "In our tests the cohesive energies of 22 transition metals missed by 0.4 eV per atom on average, and a compound carries its elements' errors in proportion.", "The states at the Fermi level are averaged over about 0.1 eV.", "A label such as Ca1 counts that element's sites, in the structure's order.", "The formation energy is relative to fcc Sr (ferromagnetic in r²SCAN, unlike the real metal; the moments lower that metal by about 8 meV per Sr atom), fcc Ca and fcc Rh.", "Our list of phases has no other structure of this formula, so none was compared."], "structure": {"cell": {"a": 17.196, "b": 7.296, "c": 6.464, "beta": 95.43}, "sites": [["Sr", "2a", 0, 0, 0], ["Ca", "4i", 0.2176, 0, 0.9013], ["Ca", "4i", 0.4184, 0, 0.1705], ["Ca", "8j", 0.1463, 0.2473, 0.4014], ["Rh", "4i", 0.2718, 0, 0.3287]], "relaxed_in": "r²SCAN", "before_relaxation": {"source": "a calculated one from the Alexandria database", "space_group": "C2/m", "cell": {"a": 17.082, "b": 7.23, "c": 6.489, "beta": 95.69}, "sites": [["Sr", "2a", 0, 0, 0], ["Ca", "4i", 0.2166, 0, 0.8948], ["Ca", "4i", 0.419, 0, 0.166], ["Ca", "8j", 0.1439, 0.2482, 0.4004], ["Rh", "4i", 0.2712, 0, 0.3241]]}}, "values": {"formation_energy_eV_per_atom": -0.133, "energy_above_hull_meV_per_atom": 96, "cohesive_energy_eV_per_atom": 2.8, "band_gap_eV": 0.0, "states_at_fermi_level_per_eV_per_atom": 0.72, "unenhanced_sommerfeld_coefficient_mJ_per_K2_per_mol_of_atoms": 1.7, "density_g_per_cm3": 2.53, "volume_Å3_per_atom": 36.7, "magnetic_order": "none", "dimensions_of_bonding": 3, "is_polar": false, "nearest_neighbours_Å": {"Ca–Rh": 2.81, "Sr–Ca": 3.86}, "neighbours": {"Sr": "10 Ca (2 at 3.86, 4 at 3.88 and 4 at 4.10 Å)", "Ca1": "1 Rh at 2.83 Å, 5 Ca (2 at 3.68, 1 at 3.72 and 2 at 3.80 Å) and 1 Sr at 3.86 Å", "Ca2": "1 Rh at 2.81 Å, 4 Ca (2 at 3.59, 1 at 3.72 and 1 at 3.73 Å) and 2 Sr at 4.10 Å", "Ca3": "2 Rh at 2.82 and 2.89 Å (100° apart), 6 Ca at 3.59 to 3.80 Å and 1 Sr at 3.88 Å", "Rh": "6 Ca at 2.81 to 2.89 Å [trigonal prism]"}, "lowest_mixture_of_other_formulas": [{"formula": "Ca5Rh", "space_group": "Pnma", "share_of_atoms": 0.545, "formation_energy_eV_per_atom": -0.215, "structure_is_from": "the Materials Project"}, {"formula": "Ca3Rh", "space_group": "Pnma", "share_of_atoms": 0.364, "formation_energy_eV_per_atom": -0.305, "structure_is_by_analogy": true}, {"formula": "Sr", "share_of_atoms": 0.091}], "energy_above_that_mixture_meV_per_atom": 96}, "notes_on_the_results": {"notes": ["No moments survive from a start with parallel spins."]}, "run_times": {"relaxation_and_ground_state": ["The learned potential PET-MAD, first guess at the structure, which DFT may not use (11 atoms): 9 s on 4 vCPUs (AMD EPYC).", "r²SCAN single point, 2 runs (11 atoms): 24 s (90 k-points, light settings) and 63 s (24 k-points, spin-polarised) on 4 vCPUs (Intel Xeon).", "r²SCAN single point (11 atoms, 90 k-points, spin-polarised, light settings): 28 s on 16 vCPUs (Intel Xeon).", "r²SCAN relaxation, 2 runs (11 atoms): 19 s (240 k-points, 5 steps) and 23 s (120 k-points, 6 steps) on 16 vCPUs.", "r²SCAN single point with band energies (11 atoms, 120 k-points, bands at 182 k-points): 11 s on 16 vCPUs (AMD EPYC).", "Together these used 28 vCPU-minutes."]}}